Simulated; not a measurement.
{"material": "amorphous SiO₂/largely crystalline HfO₂ with an oxide layer of 50% La and 50% Lu", "family": "dipole layers between amorphous silica and largely crystalline hafnia", "design": {"dopant": "La", "codopant": "Lu", "share": 50}, "added_cations_1e14_per_cm2": {"La": 3.63, "Lu": 3.63}, "method": "Learned potentials made this structure. NEP89 quenched the two films, and PET-MAD relaxed them, and then, with every mass set to 25 u, melted the middle of the stack at 5000 K, held it at 3200 K for 4.5 ps, cooled it to 1400 K in 9 ps and then to 100 K, and relaxed it. r²SCAN at 500 eV (PAW, Γ point, dipole correction) then relaxed it for up to 12 steps, towards 0.12 eV/Å. Atoms tagged 0 stayed where the potentials put them, and those tagged 2 moved as one body. The undoped stacks' and crystalline oxides' values were calculated beforehand in the DFT code, with the same PAW files. A threshold shift is the vacuum step of a blank, which is the same stack with a layer of HfO₂, less this stack's.", "check_against_measurements": "This method missed its check: for six elements, differences between mean shifts were 0.32 V off, where 0.25 was allowed and predicting no change gives 0.44. That supports a large change's direction, and not its size. The other quantities are unchecked. No measured shift was compared for Lu.", "limits": "There is no silicon channel, gate metal or fixed charge, and the layer was put at the interface by hand. The potentials have no explicit long-range electrostatics. PET-MAD's energies favour large dipoles more than r²SCAN's do, so it probably exaggerates differences between layers. The slab's free faces can set its gap. The melt's height is fixed by an assumed volume for each oxide, which the added thickness mostly repeats.", "note": "This is one small glass. Its step scatters from glass to glass by 0.6 to 1.2 V, depending on the layer, so only the mean of many is a prediction. A state's shares are as the DFT code divides it among the atoms, and another division would give other shares.", "zero_of_the_shifts": "The blank only adds HfO₂ to HfO₂, which should shift nothing, yet its vacuum step lies 0.26 ± 0.05 V from that of the stack with no layer, for an unknown cause. So the zero of these shifts is unsure by about that much, and those from the blank were mostly more negative than the measured ones.", "threshold_shift_of_all_cells_V": {"mean": -0.413, "standard_error": 0.068, "cells": 128, "mean_from_the_stack_with_no_layer": -0.148}, "r2SCAN": {"vacuum_step_hafnia_less_silica_eV": 0.616, "slab_gap_eV": 3.407, "highest_filled_state_shares": {"Si": 0.0, "O": 0.93, "Hf": 0.06, "Lu": 0.0, "La": 0.0}, "lowest_empty_state_shares": {"Si": 0.16, "O": 0.56, "Hf": 0.0, "Lu": 0.01, "La": 0.27}, "threshold_shift_V": -2.124, "largest_force_left_eV_per_angstrom": 0.145, "dopants": {"La": {"effective_coordination_number": 5.21, "oxygen_bond_angstrom": 2.381, "share_of_its_oxygens_on_Si": 0.4, "share_of_its_oxygens_on_Hf": 0.55}, "Lu": {"effective_coordination_number": 4.72, "oxygen_bond_angstrom": 2.165, "share_of_its_oxygens_on_Si": 0.61, "share_of_its_oxygens_on_Hf": 0.39}}, "Si_O_Si_bridges": 41, "oxygens_on_one_Si": 14, "O_O_bonds": 0}, "structure_from_the_learned_potentials": {"cell_angstrom": [10.5, 10.5, 29.0], "elements": "Si O O O O O O Si O Si O O Si O Si Si O O O O O O O Si O Si Si Si O Si O O Si O Si O O O Si Si O O O O O O Si Si O O O O O O Si Si O O O O O Si Si O O O O Si O Si O Si O Hf Hf O Hf Hf Hf O O Hf Hf O O Hf Hf O Hf O O O O O O O Hf O Hf Hf O O O Hf O O O O O O Hf O O Hf O O O Hf O O O Hf O O O Hf O Hf O O O O O O O Hf Hf O Hf Hf O O O O Lu O O O La O Lu O Lu Lu O La O La O O O O O La", "tags": "00010101010100010110011010101001110000010110100111100011001011001011111012222121222122121121212221111221221122111111122222211221112121211221211111111111111111111111", "positions_angstrom": [[4.192, 7.309, 6.134], [10.113, 2.678, 6.81], [5.676, 0.878, 5.012], [6.17, 3.949, 11.16], [7.445, 2.252, 6.517], [2.299, 7.584, 10.495], [2.158, 2.069, 6.288], [3.527, 8.466, 11.195], [2.629, 6.923, 5.906], [0.806, 2.486, 11.849], [1.363, 6.406, 8.234], [3.85, 4.583, 11.958], [7.486, 5.762, 8.468], [6.693, 7.176, 8.355], [5.198, 10.013, 5.831], [9.138, 1.273, 10.215], [8.448, 8.192, 6.267], [7.709, 5.529, 10.017], [0.051, 6.342, 13.127], [10.499, 6.681, 5.867], [5.989, 3.708, 5.144], [4.096, 3.197, 9.701], [10.368, 8.042, 9.433], [3.377, 1.341, 7.084], [0.971, 1.442, 13.033], [1.363, 6.176, 6.607], [1.801, 1.604, 14.454], [5.959, 2.256, 5.894], [3.438, 10.054, 11.367], [1.162, 3.162, 6.97], [6.44, 9.789, 6.852], [9.41, 1.626, 18.364], [1.006, 6.943, 9.706], [10.145, 0.009, 10.125], [8.837, 1.728, 7.114], [5.156, 6.067, 5.774], [8.263, 9.516, 8.67], [6.666, 4.734, 7.514], [5.213, 7.354, 8.972], [10.257, 5.24, 12.021], [4.788, 8.552, 5.228], [5.589, 0.061, 15.377], [4.835, 5.843, 9.674], [4.737, 2.256, 6.994], [7.83, 0.8, 11.09], [1.644, 3.34, 8.526], [6.424, 5.077, 5.92], [7.836, 9.949, 12.197], [6.385, 3.967, 14.507], [2.064, 2.188, 10.886], [9.952, 2.424, 10.961], [8.926, 6.031, 7.785], [8.643, 1.626, 8.722], [3.774, 10.405, 6.5], [6.571, 0.174, 16.632], [7.309, 5.131, 11.562], [4.245, 7.67, 7.731], [7.83, 5.786, 5.419], [4.859, 8.408, 10.133], [1.404, 4.589, 6.283], [8.769, 4.624, 12.075], [9.31, 9.133, 9.868], [8.938, 6.659, 6.274], [8.978, 0.225, 6.502], [2.799, 2.854, 14.481], [2.813, 1.052, 8.581], [0.344, 5.753, 10.579], [2.632, 2.479, 9.446], [6.265, 4.319, 18.186], [4.702, 4.49, 10.597], [6.692, 6.162, 12.59], [8.029, 9.513, 7.06], [0.774, 6.829, 19.865], [9.466, 1.542, 23.562], [4.218, 9.375, 22.46], [0.719, 7.936, 23.985], [5.967, 1.54, 23.562], [1.98, 9.317, 16.115], [9.466, 6.791, 23.56], [4.341, 9.399, 20.26], [2.468, 8.259, 22.168], [7.716, 9.378, 22.464], [2.468, 6.788, 23.558], [4.284, 1.514, 19.784], [0.714, 5.496, 23.927], [0.717, 4.125, 22.459], [9.534, 5.596, 19.694], [7.712, 5.498, 23.934], [0.498, 8.44, 18.634], [1.493, 1.851, 19.312], [7.718, 2.69, 23.988], [9.319, 4.299, 18.112], [5.967, 3.011, 22.172], [2.67, 0.202, 14.694], [7.718, 7.939, 23.988], [4.216, 7.936, 23.986], [7.716, 4.128, 22.462], [2.379, 4.63, 17.939], [4.331, 8.5, 18.341], [5.906, 0.434, 19.934], [7.556, 9.686, 20.43], [2.467, 3.008, 22.167], [4.215, 2.687, 23.986], [2.912, 6.109, 16.684], [7.712, 0.249, 23.936], [9.455, 0.289, 21.977], [0.467, 8.823, 14.835], [5.854, 7.163, 18.369], [0.72, 2.687, 23.986], [2.463, 0.284, 21.976], [2.385, 5.398, 19.845], [1.393, 7.498, 16.952], [6.961, 1.668, 17.083], [2.604, 0.46, 19.878], [1.511, 5.505, 15.384], [7.879, 9.684, 16.453], [0.418, 9.961, 17.123], [0.718, 9.375, 22.46], [9.466, 8.263, 22.173], [5.962, 0.288, 21.976], [0.714, 0.246, 23.929], [4.217, 4.126, 22.459], [2.464, 5.534, 21.975], [3.272, 6.878, 18.743], [7.782, 4.295, 20.304], [5.967, 6.788, 23.561], [5.961, 5.537, 21.974], [6.12, 5.497, 19.71], [3.77, 8.2, 16.362], [0.672, 9.781, 20.266], [4.218, 0.245, 23.932], [4.251, 4.713, 20.33], [5.968, 8.261, 22.173], [2.602, 9.676, 18.241], [9.455, 5.538, 21.975], [7.753, 2.999, 18.441], [9.196, 0.323, 19.859], [9.467, 3.012, 22.173], [2.467, 1.539, 23.559], [7.768, 7.851, 17.889], [4.217, 5.494, 23.931], [7.47, 1.668, 19.946], [7.845, 6.754, 19.694], [0.68, 4.328, 20.312], [4.557, 10.063, 13.655], [4.87, 1.454, 12.639], [8.501, 8.783, 11.218], [0.576, 1.62, 15.517], [2.503, 5.943, 13.349], [3.757, 7.915, 12.697], [6.285, 5.936, 14.714], [7.676, 6.892, 16.07], [4.71, 3.265, 13.644], [9.62, 10.419, 15.379], [6.252, 9.696, 12.289], [10.044, 6.743, 15.488], [5.882, 9.946, 18.015], [5.302, 0.712, 10.66], [4.157, 5.752, 15.07], [0.816, 4.017, 12.389], [9.142, 9.191, 18.725], [8.631, 10.289, 13.501], [9.614, 6.944, 17.898], [0.72, 2.911, 17.606]]}, "structure_after_r2SCAN": {"cell_angstrom": [10.5, 10.5, 29.0], "elements": "Si O O O O O O Si O Si O O Si O Si Si O O O O O O O Si O Si Si Si O Si O O Si O Si O O O Si Si O O O O O O Si Si O O O O O O Si Si O O O O O Si Si O O O O Si O Si O Si O Hf Hf O Hf Hf Hf O O Hf Hf O O Hf Hf O Hf O O O O O O O Hf O Hf Hf O O O Hf O O O O O O Hf O O Hf O O O Hf O O O Hf O O O Hf O Hf O O O O O O O Hf Hf O Hf Hf O O O O Lu O O O La O Lu O Lu Lu O La O La O O O O O La", "tags": "00010101010100010110011010101001110000010110100111100011001011001011111012222121222122121121212221111221221122111111122222211221112121211221211111111111111111111111", "positions_angstrom": [[4.192, 7.309, 6.134], [10.113, 2.678, 6.81], [5.676, 0.878, 5.012], [6.139, 3.916, 11.061], [7.445, 2.252, 6.517], [2.253, 7.625, 10.459], [2.158, 2.069, 6.288], [3.502, 8.576, 11.061], [2.629, 6.923, 5.906], [0.804, 2.543, 11.836], [1.363, 6.406, 8.234], [3.802, 4.618, 11.922], [7.486, 5.762, 8.468], [6.693, 7.176, 8.355], [5.198, 10.013, 5.831], [9.169, 1.31, 10.214], [8.448, 8.192, 6.267], [7.736, 5.482, 9.991], [-0.089, 6.455, 12.901], [10.499, 6.681, 5.867], [5.989, 3.708, 5.144], [4.077, 3.226, 9.657], [10.29, 8.02, 9.476], [3.377, 1.341, 7.084], [0.852, 1.488, 13.009], [1.363, 6.176, 6.607], [1.634, 1.49, 14.467], [5.959, 2.256, 5.894], [3.426, 10.163, 11.182], [1.162, 3.162, 6.97], [6.44, 9.789, 6.852], [8.99, 1.242, 17.73], [0.959, 6.949, 9.69], [10.138, 0.019, 10.121], [8.837, 1.728, 7.114], [5.156, 6.067, 5.774], [8.263, 9.516, 8.67], [6.666, 4.734, 7.514], [5.213, 7.354, 8.972], [10.181, 5.234, 11.924], [4.788, 8.552, 5.228], [5.301, -0.353, 15.243], [4.812, 5.844, 9.64], [4.737, 2.256, 6.994], [7.879, 0.91, 11.135], [1.644, 3.34, 8.526], [6.424, 5.077, 5.92], [7.782, 10.057, 12.248], [6.353, 4.098, 14.311], [2.092, 2.242, 10.911], [10.019, 2.497, 10.846], [8.926, 6.031, 7.785], [8.643, 1.626, 8.722], [3.774, 10.405, 6.5], [6.238, -0.092, 16.497], [7.267, 5.084, 11.516], [4.245, 7.67, 7.731], [7.83, 5.786, 5.419], [4.86, 8.418, 10.101], [1.404, 4.589, 6.283], [8.717, 4.562, 12.045], [9.271, 9.154, 9.914], [8.938, 6.659, 6.274], [8.978, 0.225, 6.502], [2.674, 2.68, 14.639], [2.813, 1.052, 8.581], [0.346, 5.683, 10.485], [2.623, 2.475, 9.45], [5.989, 4.113, 17.894], [4.67, 4.508, 10.579], [6.632, 6.221, 12.409], [8.029, 9.513, 7.06], [0.444, 6.448, 19.72], [9.199, 1.217, 23.295], [3.952, 9.05, 22.194], [0.453, 7.611, 23.718], [5.7, 1.215, 23.295], [1.747, 9.131, 15.988], [9.199, 6.466, 23.294], [4.011, 9.15, 20.035], [2.201, 7.934, 21.901], [7.449, 9.053, 22.197], [2.201, 6.463, 23.291], [3.913, 1.257, 19.554], [0.447, 5.171, 23.66], [0.45, 3.8, 22.192], [9.227, 5.271, 19.489], [7.445, 5.173, 23.667], [0.222, 8.031, 18.476], [0.582, 1.201, 19.452], [7.452, 2.365, 23.721], [9.067, 3.966, 17.883], [5.701, 2.686, 21.906], [2.428, 0.037, 14.571], [7.452, 7.615, 23.721], [3.95, 7.612, 23.72], [7.449, 3.803, 22.195], [2.101, 4.393, 17.678], [4.048, 8.264, 18.152], [5.653, 0.232, 19.72], [7.27, 9.45, 20.133], [2.201, 2.683, 21.9], [3.948, 2.362, 23.719], [2.65, 5.88, 16.434], [7.446, -0.076, 23.67], [9.188, -0.036, 21.71], [0.144, 8.779, 14.787], [5.571, 6.93, 18.197], [0.453, 2.362, 23.719], [2.196, -0.041, 21.709], [2.117, 5.145, 19.611], [1.124, 7.278, 16.763], [6.463, 1.467, 16.819], [2.267, 0.17, 19.667], [1.328, 5.493, 15.026], [7.582, 9.481, 16.431], [0.254, 9.723, 17.131], [0.451, 9.05, 22.193], [9.199, 7.938, 21.906], [5.696, -0.037, 21.709], [0.447, -0.079, 23.662], [3.95, 3.801, 22.192], [2.197, 5.209, 21.708], [2.889, 6.705, 18.559], [7.485, 3.985, 20.022], [5.701, 6.464, 23.294], [5.694, 5.212, 21.708], [5.84, 5.224, 19.477], [3.486, 7.871, 16.143], [0.577, 9.246, 20.066], [3.951, -0.079, 23.665], [3.979, 4.434, 20.047], [5.702, 7.936, 21.906], [2.568, 9.687, 17.878], [9.188, 5.213, 21.708], [7.433, 2.752, 18.104], [9.054, 0.143, 19.515], [9.2, 2.688, 21.906], [2.201, 1.214, 23.292], [7.505, 7.641, 17.792], [3.95, 5.17, 23.664], [7.283, 1.41, 19.62], [7.57, 6.464, 19.529], [0.452, 3.951, 19.986], [4.317, 10.111, 13.48], [4.71, 1.599, 12.668], [8.456, 8.882, 11.273], [0.42, 1.495, 15.529], [2.367, 6.115, 13.11], [3.709, 8.05, 12.585], [6.061, 6.051, 14.511], [7.441, 6.811, 15.91], [4.51, 3.371, 13.817], [9.346, 10.43, 15.622], [6.182, 9.869, 12.229], [9.783, 6.682, 15.264], [5.556, 9.719, 17.866], [5.363, 1.01, 10.739], [3.962, 5.489, 14.813], [0.78, 4.074, 12.373], [8.943, 8.903, 18.577], [8.484, 10.372, 13.606], [9.315, 6.634, 17.727], [0.463, 2.62, 17.682]]}, "run_times": ["melt and quench of 2 cells with the learned potential PET-MAD, 64 runs (164 atoms): 2,017 to 5,329 s each on 4 vCPUs (AMD EPYC, Intel Xeon).", "r²SCAN relaxation, 128 runs (164 atoms): 129 to 757 s each on 16 vCPUs (AMD EPYC, Intel Xeon).", "HSE06 single point, 4 runs (164 atoms): 446 to 732 s each on 16 vCPUs (AMD EPYC, Intel Xeon)."]}